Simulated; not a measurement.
{"formula": "MgNpO4", "space_group": "Cmmm", "property": "Mössbauer parameters", "of": {"nucleus": "237Np"}, "method": {"name": "r²SCAN", "program": "dft", "known_error": "In our tests its isomer shifts missed 6 measured ones by 6 mm/s on average, of a range of 92."}, "notes": ["The parameters are for atoms at rest. They are calculated with harder PAW data than usual. Velocities are for the γ ray of 59.54 keV. They are calculated without the U, on the structure and in the magnetic order that r²SCAN+U gave. The coupling is eQVzz, for the ground level's tabulated quadrupole moment Q of +3886 mb (Stone, IAEA, INDC(NDS)-0833, 2021).", "The isomer shift is against NpAl₂, from the density at the nucleus by a straight line that is fitted to the measured shifts of 6 sites. So few sites, of which only one is in a metal, make the known error itself unsure. The one of Np(VI) was missed by 16 mm/s when it was left out of the fit. We haven't compared this nucleus's calculated couplings with measured ones.", "Spin–orbit coupling is left out, which can move the gradients at and beside Np. In our tests it moved some heavy elements' by next to nothing, and Bi's in Bi₂Se₃ by over half.", "The gradients are those of the magnetic state, whose order, uneven filling of the orbitals or slight distortion can give a site a gradient or an asymmetry that the structure's symmetry forbids.", "The remaining notes are on the crystal's structure and ground state.", "The ground state's moments on neptunium are the spins alone, without the orbital moments that spin–orbit coupling brings. The real moments on neptunium, and their order, may be quite different, or they may vanish.", "With spin–orbit coupling a gap in r²SCAN+U is usually too narrow, so it needn't be nearer the real one than the gap without.", "r²SCAN+U can choose the wrong magnetic order, or give one to a crystal that really has none."], "caution": "The crystal's structure or ground state is in some doubt; see the notes after the results.", "structure": {"cell": {"a": 6.48, "b": 6.644, "c": 3.443}, "sites": [["Mg", "2a", 0, 0, 0], ["Np", "2c", 0.5, 0, 0.5], ["O", "4h", 0.2036, 0, 0.5], ["O", "4i", 0, 0.3062, 0]], "relaxed_in": "r²SCAN+U (U = 1 eV on Np)", "starting_structure": "a calculated one, made by putting other elements into a structure from the Materials Project or the Crystallography Open Database and relaxing it with the learned potential PET-OMat"}, "values": {"sites": {"Np": {"isomer_shift_mm_per_s": -57, "quadrupole_coupling_mm_per_s": null}}}, "ground_state": {"method": "r²SCAN+U", "program": "dft", "energy_above_hull_meV_per_atom": 0, "magnetic_order": "antiferromagnetic"}, "notes_on_the_results": {"notes": ["At Np the calculation gives a quadrupole coupling eQVzz of −161.67 mm/s, from Vzz = −82.6 along c and η = 0.20, with Vzz in 10²¹ V/m².", "No quadrupole coupling is given as a value, since the f shell may be partly filled, and this calculation can't be relied on for which of its orbitals are filled.", "No hyperfine field is given, since at Np it usually comes mostly from the 5f electrons' orbital moment, which needs spin–orbit coupling.", "The remaining notes are on the crystal's structure and ground state.", "The electrons with a U may settle in several states, and this is the lowest that a search found in this cell."]}, "run_times": {"this_property": ["r²SCAN single point (12 atoms, 72 k-points, spin-polarised): 21 s on 4 vCPUs (AMD EPYC).", "r²SCAN single point (12 atoms, 256 k-points, spin-polarised): 49 s on 16 vCPUs (Intel Xeon).", "r²SCAN single point with electric field gradients (12 atoms, 256 k-points, spin-polarised, 800 eV cutoff): 78 s on 16 vCPUs (Intel Xeon).", "Together these used 35 vCPU-minutes."]}}